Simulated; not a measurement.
{"formula": "Zr2RuPdSb2", "space_group": "I-42d", "property": "orbital make-up of the electronic states", "method": {"name": "r²SCAN, with Löwdin's projections of the states", "program": "our DFT code", "known_error": "In our tests on 61 crystals, our DFT code and VASP agreed within 0.05 eV on a centre and 1 point on a share nine times in ten, but another choice of orbitals often changes a share by 10 to 60% of itself, and typically moves a centre by 0.1 eV, or by 0.3 for an early metal's d and 0.7 for a metal's p."}, "notes": ["Our DFT code projects the states on free atoms' orbitals, made orthogonal by Löwdin's method, and our own script averages over energy, so counts and shares are approximate.", "A shell's centre is the mean energy of the middle 80% of its filled states, over all its element's atoms, and its marks are the means around their 10% and 90% points. Its count includes its share of the bonds, so a formally empty shell has one too.", "Energies are from the valence-band top, and states are counted down to −12 eV, or −17 for Zr 4d, Sb 5s and Sb 5p. A shell may have gaps between its marks, so its centre is a mean and needn't be a level. Weight in a distant band can pull a mark far out, and the centre too.", "The shares of the highest filled and the lowest empty state are means over any states that are degenerate with them. Those within 0.3 eV can differ, since a flatter band nearby can outweigh that state.", "The rest of the states lies in shells that aren't named, such as most elements' outer s, or in no orbital, as between the atoms. Most metals' empty p shells aren't projected on, so their neighbours' counts and shares take in part of that weight.", "These states are calculated without spin–orbit coupling, which would split Sb 5p."], "caution": "The crystal's structure or ground state is in some doubt; see the notes after the results.", "structure": {"cell": {"a": 6.336, "c": 12.638}, "sites": [["Zr", "8d", 0.2443, 0.25, 0.125], ["Ru", "4a", 0, 0, 0], ["Pd", "4b", 0, 0, 0.5], ["Sb", "8d", 0.7559, 0.25, 0.125]], "relaxed_in": "r²SCAN", "starting_structure": "a calculated one from the Open Quantum Materials Database"}, "values": {"filled_shells": {"Zr 4d": {"electrons_per_atom": 3.0, "centre_eV": -2.0, "lower_mark_eV": -5.6, "upper_mark_eV": -0.3}, "Ru 4d": {"electrons_per_atom": 7.5, "centre_eV": -1.9, "lower_mark_eV": -3.9, "upper_mark_eV": -0.5}, "Pd 4d": {"electrons_per_atom": 9.2, "centre_eV": -3.94, "lower_mark_eV": -4.9, "upper_mark_eV": -2.5}, "Sb 5s": {"electrons_per_atom": 1.5, "centre_eV": -9.9, "lower_mark_eV": -10.4, "upper_mark_eV": -6.4}, "Sb 5p": {"electrons_per_atom": 3.6, "centre_eV": -3.22, "lower_mark_eV": -5.1, "upper_mark_eV": -0.7}}, "shares_within_0.3_eV_of_the_valence_band_top_percent": {"Zr 4d": 49, "Ru 4d": 27, "Sb 5p": 16, "Pd 4d": 2, "the rest": 6}, "shares_within_0.3_eV_of_the_conduction_band_bottom_percent": {"Zr 4d": 60, "Sb 5p": 12, "Ru 4d": 12, "Pd 4d": 11, "the rest": 4}, "shares_of_the_highest_filled_state_percent": {"Zr 4d": 86, "Sb 5p": 7, "the rest": 7}, "shares_of_the_lowest_empty_state_percent": {"Zr 4d": 59, "Pd 4d": 14, "Sb 5p": 12, "Ru 4d": 11, "the rest": 4}}, "ground_state": {"method": "r²SCAN", "program": "our DFT code", "energy_above_hull_meV_per_atom": 0, "magnetic_order": "none"}, "notes_on_the_results": {"notes": ["The remaining notes are on the crystal's structure and ground state.", "Without spin–orbit coupling, a narrow gap in r²SCAN of a compound of Sb, Te, Hg or Tl can be too wide as well as too narrow."]}, "run_times": {"this_property": ["Our DFT code, r²SCAN single point with density of states (12 atoms, 5×5×5 k-mesh, 10×10×10 k-mesh for the density of states): 45 s on 16 vCPUs (AMD EPYC)."]}}